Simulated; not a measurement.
{"formula": "Sm3Os", "space_group": "Pnma", "property": "orbital make-up of the electronic states", "method": {"name": "r²SCAN, with Löwdin's projections of the states", "program": "our DFT code", "known_error": "In our tests on 61 crystals, our DFT code and VASP agreed within 0.05 eV on a centre and 1 point on a share nine times in ten, but another choice of orbitals often changes a share by 10 to 60% of itself, and typically moves a centre by 0.1 eV, or by 0.3 for an early metal's d and 0.7 for a metal's p."}, "notes": ["Our DFT code projects the states on free atoms' orbitals, made orthogonal by Löwdin's method, and our own script averages over energy, so counts and shares are approximate.", "A shell's centre is the mean energy of the middle 80% of its filled states, over all its element's atoms, and its marks are the means around their 10% and 90% points. Its count includes its share of the bonds, so a formally empty shell has one too.", "Energies are from the Fermi level, and states are counted down to −12 eV, or −17 for Sm 5d. A shell may have gaps between its marks, so its centre is a mean and needn't be a level. Weight in a distant band can pull a mark far out, and the centre too.", "Densities of states are of both spins, and are converged to about 5%, except beside narrow peaks and in dips. Those at the Fermi level are averaged over about 0.1 eV, so beside a steep edge they take in its tail.", "The rest of the states lies in shells that aren't named, such as most elements' outer s, or in no orbital, as between the atoms. Most metals' empty p shells aren't projected on, so their neighbours' counts and shares take in part of that weight.", "The d shell of Sm is wide enough to take in part of the neighbours' states, so its weight in the filled states and at the Fermi level can be too high.", "These states are calculated without spin–orbit coupling, which would split Os 5d.", "The remaining notes are on the crystal's structure and ground state.", "Sm is calculated as trivalent, with its 4f electrons held in the core, so their moment and levels are left out. Its PAW file is pslibrary's, regenerated with an added f projector that was set by agreement with VASP.", "The ground state's values with spin–orbit coupling are our DFT code's without it, plus the changes that VASP finds in r²SCAN, since our DFT code can't add it with our PAW files that hold 4f electrons in the core."], "structure": {"cell": {"a": 7.435, "b": 9.354, "c": 6.502}, "sites": [["Sm", "4c", 0.0456, 0.25, 0.1345], ["Sm", "8d", 0.1735, 0.0657, 0.6718], ["Os", "4c", 0.3875, 0.25, 0.9611]], "relaxed_in": "r²SCAN", "starting_structure": "a calculated one from the Materials Project"}, "values": {"filled_shells": {"Sm 5d": {"electrons_per_atom": 2.1, "centre_eV": -1.72, "lower_mark_eV": -3.1, "upper_mark_eV": -0.3}, "Os 5d": {"electrons_per_atom": 7.2, "centre_eV": -2.08, "lower_mark_eV": -2.7, "upper_mark_eV": -1.2}}, "states_at_the_fermi_level_per_eV_per_atom": 0.74, "mean_states_per_eV_per_atom_in_ranges_from_the_fermi_level": {"−1.5 to 0 eV": 0.71, "−0.3 to 0 eV": 0.74, "0 to 0.3 eV": 0.97, "0 to 1.5 eV": 1.13}, "shares_at_the_fermi_level_percent": {"Sm 5d": 74, "Os 5d": 11, "the rest": 15}, "states_at_the_fermi_level_per_eV_per_atom_of_its_element": {"Sm 5d": 0.74, "Os 5d": 0.33}}, "ground_state": {"method": "r²SCAN", "program": "our DFT code", "energy_above_hull_meV_per_atom": 0, "magnetic_order_without_4f_moments": "none"}, "notes_on_the_results": {"notes": ["Within 1.5 eV of the Fermi level the density of states, per eV and atom and averaged over about 0.1 eV, is highest (1.57) at +1.00 eV. Within 1.5 eV of the Fermi level it is lowest (0.53) at −0.90 eV."]}, "run_times": {"this_property": ["Our DFT code, r²SCAN single point with density of states (16 atoms, 120 k-points, 630-point k-mesh for the density of states): 1.9 min on 16 vCPUs (AMD EPYC)."]}}